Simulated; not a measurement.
{"step": "In–H + H on an anion → bare In + H₂, in a cell of charge +1", "site": "a dangling bond on In, backed by two P and one O", "place": "0.4 Å into the InP from interface 2, the lower cation-terminated (001) face of InP under Al₂O₃", "stack": "Al₂O₃ on In-terminated InP(001)", "series": ["H that takes the H off one passivated site (at H122, a dangling bond on In, backed by two P and one O) in a stack of Al₂O₃ on In-terminated InP(001), by that H", "the step X–H + H on an anion → bare X + H₂, in a cell of charge +1 (X is the site's own atom), at the dangling bonds in a stack of Al₂O₃ on In-terminated InP(001)"], "model": "The clean cell has 262 atoms and is 11.8 × 11.8 Å in the plane. It repeats 19 Å of InP and 13 Å of amorphous Al₂O₃, with no vacuum. The cell is a periodic stack of 19 Å of InP(001), at its own r²SCAN lattice in the plane, and 13 Å of amorphous Al₂O₃, of about 3.2 g/cm³. The channel's two faces have 34 In–O and 2 In–H bonds. The film has just enough oxygen to close every shell. The learned potentials NEP89 and PET-MAD melted the film and cooled it over about 140 ps, with restraints that kept the faces' chosen bonds, the layers and a small dipole, and kept it from crystallising. It was chosen from several such quenches for a clean gap and a weak field in the channel, in r²SCAN, as Al₂O₃ on cation-terminated In₀.₅Ga₀.₅As(001), whose elements were then changed. r²SCAN made and undid 12 defects in it, to let it settle, and relaxed its atoms and its period. A real interface has many local structures, and this is only one model. The disorder of so small a cell leaves a built-in field of about 0.5 V/nm in the film, in HSE06, which shifts its levels with depth.", "method": "Plane-wave PAW DFT in our DFT code, with waves that fade out about a cutoff of 510 eV and end at 561, the one k-point (¼, ¼, ¼) and 0.01 eV of Gaussian smearing. A model of springs sketched routes for this step, with its possible partners and the sides from which they meet. A learned potential followed those, and proposed 4 routes. The meta-GGA r²SCAN took a single point at each one's top, and relaxed the ends of each, with all atoms free in a fixed lattice. It ran a climbing-image nudged elastic band of five inner images on 2 of them, and the one with about the lowest top is given, with a preference for the named bonds and for low ends. The screened hybrid HSE06 then relaxed that route's ends and band again. The values in the double range-separated hybrid HISS are single points on HSE06's structures. A charge's periodic images are removed by this study's own solution of Komsa and Pasquarello's model for layered dielectrics. A band edge is the bulk's in the same functional, lined up by the potential in its layer. Every functional's start, top and end were solved with a search for lower electronic states. This is one step at one site of one model, and another mechanism can be lower. The energies have no vibrations, tunnelling or temperature.", "known_errors": "Against 10 measured activation energies of H₂'s reaction with dangling bonds and of the H's loss, with zero-point terms, HSE06 was 0.35 eV off on average (16% of their size). That missed our marks, but beat predicting no change between like cases. The others' mean misses were: HISS 0.36 eV (17%), r²SCAN 0.39 eV (18%). At the Si and Ge of a channel, its barriers counted from H₂ in the gas were on average 0.33 eV too low (21%), and its energies to free an H atom 0.48 eV too high (18%). Some of the measured barriers count from H₂ dissolved in the oxide, which could move that first error by 0.1 eV (6%) either way. Those are all in Si, SiGe, SiC or SiO₂, and no other material's, passivant's or step's energy was checked. This stack's HSE06 barrier for electrons from the valence edge of InP into amorphous Al₂O₃, as a mean over its interfaces, is 0.16 eV (4%) over the median of 2 laboratories' measurements, which span 0.6 eV. In 162 cases drawn at random, a wider search from another seed found a top over 0.1 eV lower in r²SCAN for 11, by up to 1.05 eV (65% of its barrier). In 124 cases, VASP's r²SCAN barrier on the same structures differed by 0.01 eV on average (0.9%). A site alone was relaxed once from the clean stack's structure, with no search for lower forms. ", "notes": ["In HSE06 In2 doesn't end bare, but bonded to O121 too."], "conventions": "The reaction energy is the end's less the start's. Each is this route's own local minimum, with the reactants or the products side by side, and their lowest form can lie well under it. Atoms keep their numbers in the clean stack, but for added ones and the site's own H, which follow those, and z runs across the layers. Each near atom is given in one periodic image, so a bond may cross the cell's edge. An IAO charge is an atom's charge in our DFT code's intrinsic atomic orbitals. This thin cell's gap is wider than the bulk's, so it can hold a carrier on atoms that it would leave in a thick layer.", "bonds_in_HSE06": {"broken": ["In1–O121", "In2–H263", "O249–H264"], "formed": ["In2–O121", "In3–O118", "O249–Al258", "H263–H264"]}, "barrier_eV": {"HSE06": 0.75, "HISS": 0.85, "r²SCAN": 0.65}, "reverse_barrier_eV": {"HSE06": 0.33, "HISS": 0.38, "r²SCAN": 0.31}, "reaction_energy_eV": {"HSE06": 0.42, "HISS": 0.47, "r²SCAN": 0.34}, "eV over the neutral dangling bond alone, H₂ in the gas and a hole at the valence edge of InP": {"start": {"HSE06": -1.94, "HISS": -2.28, "r²SCAN": -1.55}, "top": {"HSE06": -1.18, "HISS": -1.44, "r²SCAN": -0.89}, "end": {"HSE06": -1.51, "HISS": -1.81, "r²SCAN": -1.2}}, "agreement_of_the_functionals": {"spread_of_the_barrier": "0.20 eV, or 27% of HSE06's barrier", "all_give_the_reaction_energy_one_sign": true}, "paths": {"HSE06": {"distance_along_it_angstrom": [0.0, 1.37, 2.77, 3.88, 5.17, 6.27, 7.33], "uncorrected_energy_eV": [0.0, 0.05, 0.15, 0.76, 0.52, 0.48, 0.44], "lengths_angstrom": {"In1–O121": [2.4, 2.44, 2.73, 2.97, 3.08, 3.08, 3.08], "In2–O121": [2.92, 2.91, 2.74, 2.39, 2.27, 2.25, 2.25], "In2–H263": [1.85, 1.75, 1.75, 2.0, 2.65, 2.81, 3.02], "In3–O118": [3.48, 2.85, 2.38, 2.32, 2.32, 2.31, 2.32], "O249–Al258": [2.56, 2.41, 2.34, 2.05, 1.94, 1.94, 1.94], "O249–H264": [0.99, 0.97, 0.97, 1.41, 2.16, 2.81, 3.45], "H263–H264": [3.51, 2.54, 1.64, 0.88, 0.75, 0.75, 0.75]}}, "r²SCAN": {"distance_along_it_angstrom": [0.0, 1.28, 2.69, 3.95, 5.26, 6.25, 7.42], "uncorrected_energy_eV": [0.0, 0.07, 0.15, 0.66, 0.44, 0.41, 0.36], "lengths_angstrom": {"In1–O121": [2.4, 2.4, 2.54, 2.85, 2.99, 3.0, 2.98], "In2–O121": [2.89, 2.91, 2.84, 2.43, 2.29, 2.27, 2.28], "In2–H263": [1.9, 1.75, 1.75, 2.01, 2.65, 2.8, 3.03], "In3–O118": [3.47, 2.94, 2.41, 2.32, 2.32, 2.31, 2.32], "O249–Al258": [2.57, 2.44, 2.33, 2.05, 1.94, 1.94, 1.94], "O249–H264": [1.0, 0.98, 0.97, 1.42, 2.16, 2.76, 3.44], "H263–H264": [3.6, 2.67, 1.7, 0.87, 0.75, 0.75, 0.75]}}}, "hydrogen's_vibrations_in_r²SCAN": {"moving_atoms_with_all_others_held": ["H263", "H264"], "harmonic_modes_per_cm": {"start": [549, 614, 914, 1108, 1134, 2970], "top": ["222i", 393, 947, 1163, 1320, 2444], "end": [228, 297, 316, 419, 447, 4331]}, "zero_point_energy_to_add_eV": {"barrier": {"H": -0.063, "D": -0.045}, "reverse_barrier": {"H": 0.014, "D": 0.01}, "reaction_energy": {"H": -0.078, "D": -0.055}}}, "rates": {"about": "Estimates as (kT/h) exp(−barrier/kT), with any zero-point term above, and with no entropy or tunnelling. They are for atoms that already lie as at that end, so the supply of a reactant isn't in them. A barrier under 0.15 eV has none, nor has a path with no top between its ends, or an end that is held or that lies over a dip. The isotope ratio is from the harmonic partition functions of the modes above. An error of 0.1 eV is a factor of 18 at 125 °C, and of 6 at 400 °C.", "forward at 125 °C": {"log10_per_second": {"HSE06": 4.2, "HISS": 3.0, "r²SCAN": 5.5}, "spread_in_decades": 2.5, "rate_over_that_with_D_for_every_moving_H": 1.9}, "forward at 400 °C": {"log10_per_second": {"HSE06": 8.0, "HISS": 7.3, "r²SCAN": 8.8}, "spread_in_decades": 1.5, "rate_over_that_with_D_for_every_moving_H": 1.6}, "reverse at 125 °C": {"log10_per_second": {"HSE06": 8.6, "HISS": 7.9, "r²SCAN": 8.8}, "spread_in_decades": 0.9, "rate_over_that_with_D_for_every_moving_H": 1.8}, "reverse at 400 °C": {"log10_per_second": {"HSE06": 10.6, "HISS": 10.2, "r²SCAN": 10.7}, "spread_in_decades": 0.5, "rate_over_that_with_D_for_every_moving_H": 1.8}}, "electrons_in_HSE06": {"gap of InP, eV": 1.32, "start": {"iao_charges": {"H263": -0.19, "H264": 0.38, "In2": 0.63, "O249": -0.79}}, "top": {"iao_charges": {"H263": -0.14, "H264": 0.2, "In2": 0.77, "O249": -0.85}}, "end": {"iao_charges": {"H263": -0.03, "H264": 0.05, "In2": 0.8, "O249": -0.92}}}, "ends_in_HSE06": {"start": [{"atom": "H263", "bonds_angstrom": {"In2": 1.849}}, {"atom": "H264", "bonds_angstrom": {"O249": 0.993}}, {"atom": "In2", "bonds_angstrom": {"H263": 1.849, "O118": 2.092, "P9": 2.518, "P10": 2.589}, "bond_angles_degrees": [96.9, 99.0, 103.2, 112.7, 117.4, 128.7]}, {"atom": "O249", "bonds_angstrom": {"H264": 0.993, "Al142": 1.863, "Al148": 1.932}, "bond_angles_degrees": [98.0, 111.4, 126.1]}], "end": [{"atom": "H263", "bonds_angstrom": {"H264": 0.748}}, {"atom": "H264", "bonds_angstrom": {"H263": 0.748}}, {"atom": "In2", "bonds_angstrom": {"O118": 2.094, "O121": 2.251, "P9": 2.521, "P10": 2.604}, "bond_angles_degrees": [75.8, 86.6, 102.6, 113.9, 121.1, 146.6]}, {"atom": "O249", "bonds_angstrom": {"Al142": 1.799, "Al148": 1.829, "Al258": 1.936}, "bond_angles_degrees": [90.0, 98.3, 150.2]}]}, "near_atoms_in_HSE06_angstrom": {"start": {"H264": [-0.67, -0.12, -0.24], "H263": [1.21, -2.15, 1.9], "O249": [-0.4, -0.47, -1.13], "Al142": [1.34, -0.87, -1.66], "In2": [-0.09, -0.95, 2.44], "O121": [-1.59, -2.55, 0.52], "Al258": [-0.35, -2.98, -0.62], "Al148": [-0.84, 0.77, -2.55], "O262": [1.33, -2.46, -0.92], "O118": [-1.56, -0.01, 1.29], "O183": [-1.54, 2.0, -1.48], "O153": [2.66, 0.14, -0.93], "O205": [1.03, 0.85, -2.61], "Al197": [-2.68, -1.12, 0.53], "O254": [0.71, 3.07, -1.07], "O227": [-3.47, -0.05, -0.72], "Al225": [-3.18, 1.69, -0.96], "O127": [2.69, 2.61, 0.31], "O156": [-1.03, -3.07, -2.27], "P10": [1.51, 0.74, 3.59], "O261": [-2.36, -0.16, -3.15], "O243": [1.11, -1.51, -3.4], "Al187": [1.74, 4.07, -0.04], "In3": [-3.5, 2.69, 2.31], "P9": [-1.57, -2.34, 3.92], "O124": [0.73, 4.77, 1.17], "O125": [3.04, -4.19, 0.4], "In1": [-2.6, -3.95, 2.19], "P11": [-1.68, 3.51, 3.94], "In5": [2.92, -3.73, 2.42]}, "top, those over 0.1 Å from the start": {"H264": [0.0, 0.0, 0.0], "H263": [0.34, 0.29, 0.76], "O249": [-0.3, -0.56, -1.26], "Al142": [1.45, -0.78, -1.75], "In2": [-0.58, -0.56, 2.32], "O121": [-1.46, -1.99, 0.63], "Al258": [-0.34, -2.52, -0.65], "O262": [1.46, -2.29, -0.87], "O118": [-2.34, 0.37, 1.66], "O153": [2.77, 0.21, -0.98], "Al197": [-2.89, -0.91, 0.58], "O227": [-3.54, 0.04, -0.79], "Al225": [-3.12, 1.74, -1.04], "O156": [-1.01, -2.95, -2.27], "P10": [1.42, 0.63, 3.56], "O243": [1.21, -1.47, -3.45], "In3": [-3.44, 2.34, 2.22], "O124": [0.77, 4.94, 1.11], "In1": [-2.74, -4.07, 2.33], "P11": [-1.71, 3.4, 3.88], "In5": [3.02, -3.98, 2.53]}, "end, those over 0.1 Å from the start": {"H264": [-0.23, 2.21, 0.8], "H263": [-0.22, 2.18, 1.55], "O249": [-0.29, -0.56, -1.27], "Al142": [1.45, -0.73, -1.72], "In2": [-0.66, -0.69, 2.39], "O121": [-1.41, -1.94, 0.68], "Al258": [-0.31, -2.4, -0.67], "Al148": [-0.76, 0.72, -2.49], "O262": [1.51, -2.25, -0.86], "O118": [-2.33, 0.36, 1.69], "O183": [-1.44, 2.05, -1.5], "O153": [2.79, 0.25, -0.97], "O205": [1.13, 0.94, -2.62], "Al197": [-2.88, -0.89, 0.57], "O254": [0.8, 3.18, -1.11], "O227": [-3.53, 0.07, -0.78], "Al225": [-3.09, 1.77, -1.05], "O156": [-0.99, -2.93, -2.27], "P10": [1.37, 0.56, 3.44], "O243": [1.23, -1.45, -3.45], "Al187": [1.8, 4.16, -0.04], "In3": [-3.44, 2.32, 2.22], "P9": [-1.69, -2.42, 3.91], "O124": [0.8, 5.0, 1.09], "In1": [-2.8, -4.13, 2.34], "P11": [-1.73, 3.41, 3.87], "In5": [2.99, -3.99, 2.51]}}, "other_routes_in_r²SCAN": ["Its top lies 0.09 eV over the given one's."], "run_times": ["r²SCAN relaxation in our DFT code (262 atoms): 101 s on 16 vCPUs (AMD EPYC).", "r²SCAN single point with a search for lower states in our DFT code, 5 runs (261 to 263 atoms): 168 to 660 s each on 16 vCPUs (AMD EPYC, AMD EPYC 9755, Intel Xeon).", "sketches of the reaction's routes from a model of springs: 5 s on 2 vCPUs (AMD EPYC).", "searches for saddles and their ends with a learned potential, and not DFT (263 atoms): 34 s on one shared H100.", "r²SCAN single point in our DFT code, 4 runs (263 atoms): 51 to 204 s each on 16 vCPUs (AMD EPYC, Intel Xeon).", "r²SCAN relaxation of a reaction's end in our DFT code, 9 runs (261 to 263 atoms): 207 to 512 s each on 16 vCPUs (AMD EPYC, Intel Xeon).", "r²SCAN elastic band in our DFT code, 2 runs (263 atoms): 704 to 1,052 s each on 32 vCPUs (AMD EPYC).", "HSE06 relaxation in our DFT code (262 atoms): 233 s on 32 vCPUs (AMD EPYC).", "HSE06 single point with a search for lower states in our DFT code (262 atoms): 54 s on one H200.", "HSE06 relaxation of a reaction's end in our DFT code, 2 runs (263 atoms): 200 to 597 s each on 32 vCPUs (AMD EPYC, Intel Xeon).", "HSE06 elastic band in our DFT code (263 atoms): 4,474 s on 32 vCPUs (AMD EPYC).", "HSE06 single point with a search for lower states in our DFT code, 4 runs (261 to 263 atoms): 45 to 59 s each on one H100.", "HSE06 relaxation of a reaction's end in our DFT code (261 atoms): 29 s on one H100.", "HISS single point with a search for lower states in our DFT code, 4 runs (261 to 263 atoms): 60 to 76 s each on one H100.", "HISS single point with a search for lower states in our DFT code (262 atoms): 61 s on one H200.", "r²SCAN displacements of hydrogen in our DFT code, 3 runs (263 atoms): 593 to 804 s each on 16 vCPUs (AMD EPYC, Intel Xeon)."]}